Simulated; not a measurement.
{"formula": "Hf2FeCo3", "space_group": "R-3m", "property": "magnetic ground state among collinear orders", "method": {"name": "r²SCAN", "program": "dft", "known_error": "On metals of V to Ni other than oxides and halides in our tests, it told rightly whether a magnet has a net moment or is an antiferromagnet in 82 of 96, made strong magnets' net moments 14% too large on average, and gave moments to 13 of 22 that have no magnetic order. Its competing phases and elements may have used any of our builds. Put on one zero, their energies agreed within 0.13 meV per atom in nine of ten, but about one magnetic run in fifty ended in another state."}, "notes": ["The moments are spins alone, and a site's is that within a sphere whose radius is about 0.4 of its atom's shortest bond.", "The values with spin–orbit coupling rest on a further run, with no atom moved and the spins started along c. All the others leave it out.", "Moments that are too large can reverse the polarisation's sign, as they do in iron.", "r²SCAN puts the magnetic metals Cr, Fe and Co too low in energy beside many of their compounds, so one that has been made can seem unstable, most of all where that element is among its competing phases.", "In our tests r²SCAN made most magnetic metals' net moments too large, a few by over half. A weak moment can be several times too large, and even a large one may not be real."], "caution": "Some of these results are doubtful; see the notes after them.", "structure": {"cell": {"a": 4.953, "c": 11.766}, "sites": [["Hf", "6c", 0, 0, 0.3735], ["Fe", "3a", 0, 0, 0], ["Co", "9d", 0.5, 0, 0.5]], "relaxed_in": "r²SCAN", "starting_structure": "a calculated one from the Alexandria database"}, "values": {"magnetic_order": "ferromagnetic", "kind_of_order_is_decided_in_this_method": true, "net_moment_μB_per_formula_unit": 5.22, "magnetisation_T": 0.73, "site_moments_μB": {"Hf": -0.33, "Fe": 2.57, "Co": 1.41}, "spin_polarisation_at_fermi_level_percent": -26, "with_spin_orbit": {"sizes_of_spin_moments_μB": {"Hf": 0.33, "Fe": 2.55, "Co": 1.38}, "net_spin_moment_μB_per_formula_unit": 5.1}, "without_it_on_the_same_k_points": {"sizes_of_spin_moments_μB": {"Hf": 0.34, "Fe": 2.55, "Co": 1.38}, "net_spin_moment_μB_per_formula_unit": 5.09}, "list_of_orders": [{"order": "parallel spins", "energy_meV_per_magnetic_atom": 0}, {"order": "spins opposed in 1/6 of the Co–Fe pairs at 2.43 Å", "energy_meV_per_magnetic_atom": 52}, {"order": "spins opposed in 1/3 of the Co–Fe pairs at 2.43 Å (0.9 to 1.2 μB on Co)", "energy_meV_per_magnetic_atom": 125}, {"order": "spins opposed in half of the Co–Fe pairs at 2.43 Å", "energy_meV_per_magnetic_atom": 137}]}, "ground_state": {"method": "r²SCAN", "program": "dft", "energy_above_hull_meV_per_atom": 71}, "notes_on_the_results": {"notes": ["By their coarse meshes of k-points, the list's energies can be several meV off.", "The polarisation is averaged over about 0.1 eV, and is negative since it favours the minority spin.", "The opposed moments on Hf are too small to count in the order's name, and over 0.5 μB they would make it ferrimagnetic.", "This is the lowest state found from 12 collinear starts. The list's distances and energies, per Fe or Co atom, are from rougher runs with fewer k-points, on the structure relaxed from parallel spins. With the two compared states relaxed and with the full k-points, the best other state lies 44 meV per Fe or Co atom higher. The list leaves out the state without moments, which lies at +335."]}}